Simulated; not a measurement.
{"formula": "K2Pa2UTe6", "space_group": "C2/m", "property": "band gap", "method": {"name": "HSE06, without phonons or spin–orbit coupling", "program": "dft", "known_error": "In our tests HSE06 left no gap in two magnets that are measured to have one of about 1 eV or more."}, "notes": ["The calculation keeps the crystal's symmetry, so it could miss a gap that needs orbitals or charges to order, or atoms to pair.", "The remaining notes are on the crystal's structure and ground state.", "Few compounds of Pa have been made, so a missing competing phase is likelier than usual.", "A partly filled 5f shell has several states in r²SCAN, and a calculation can end in one that is up to 0.1 eV per atom above the lowest, with another gap and another ranking of the magnetic orders. In our tests, r²SCAN's volumes for metals with moments on uranium, plutonium or americium ran from 6% too small to 15% too large.", "The ground state's moments on protactinium and uranium are the spins alone, without the orbital moments that spin–orbit coupling brings. The real moments on protactinium and uranium, and their order, may be quite different, and in many such metals they vanish.", "DFT can miss strong correlation in the 5f bands of protactinium and uranium, so the real states at the Fermi level may be quite different.", "r²SCAN+rVV10 can give a metal moments that are too large, or that the real one lacks, and can choose the wrong order."], "caution": "Some of these results are doubtful; see the notes after them.", "values": {"band_gap_eV": 0.0}, "structure": {"cell": {"a": 7.715, "b": 13.122, "c": 8.687, "beta": 106.46}, "sites": [["K", "4g", 0, 0.1661, 0], ["Pa", "4h", 0, 0.334, 0.5], ["U", "2c", 0, 0, 0.5], ["Te", "4i", 0.2663, 0, 0.2821], ["Te", "8j", 0.2426, 0.1672, 0.7171]], "relaxed_in": "r²SCAN+rVV10", "starting_structure": "a calculated one from the Alexandria database"}, "ground_state": {"method": "r²SCAN+rVV10", "program": "dft", "energy_above_hull_meV_per_atom": 39, "band_gap_eV": 0.0, "band_gap_with_spin_orbit_eV": 0.0, "magnetic_order": "ferromagnetic", "kind_of_order_is_decided_in_this_method": false}, "notes_on_the_results": {"notes": ["It isn't counted as a half-metal in HSE06: the minority spin has a gap of 2.20 eV, but the Fermi level lies at or beyond its upper edge.", "HSE06's state is the lower of two that were found with the d or f orbitals filled differently, by 41 meV per atom.", "The remaining notes are on the crystal's structure and ground state.", "The magnetic order is undecided, since the lowest states are too close to rank with confidence.", "Spin–orbit coupling takes the ground state's density of states at the Fermi level from 0.51 to 0.61 per eV per atom."]}, "run_times": {"this_property": ["HSE06 single point with band energies, 3 runs (11 atoms, 36 k-points, bands at 7 k-points, spin-polarised): 10 to 21 min each on 32 vCPUs (Intel Xeon), summing to 47 min.", "PBEsol+U single point, 3 runs (11 atoms, 8 k-points, spin-polarised): 29 s to 4.7 min each on 4 vCPUs (Intel Xeon), summing to 5.7 min.", "PBEsol+U search for the lowest filling of the orbitals (11 atoms, 8 k-points, spin-polarised, light settings): 4.7 min on 4 vCPUs (Intel Xeon).", "HSE06 single point with band energies, with its SCF unconverged, 2 runs (11 atoms, 36 k-points, bands at 7 k-points, spin-polarised): 3.2 to 4.7 min each on 32 vCPUs (Intel Xeon).", "Together these used 30 vCPU-hours."]}}